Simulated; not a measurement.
{"formula": "FrAuSn2", "space_group": "Cmcm", "property": "relaxed structure and formation energy", "method": {"name": "r²SCAN", "program": "dft", "known_error": "On alloys and other crystals with few anions or none in our tests, it missed measured formation enthalpies by 0.05 eV per atom and volumes by 1.5% on average."}, "notes": ["A learned potential took the relaxation's first steps, and DFT finished it. No distortion of lower symmetry was looked for, except any that an order of spins or orbitals brings, so the crystal may be unstable against one.", "The values with spin–orbit coupling rest on a further run, with no atom moved. All the others leave it out.", "The hull is built from a list of measured and predicted phases of these elements, in the same method. Most of those were relaxed by a learned potential and then loosely by DFT, which in a few left the potential's cell as it was.", "The states at the Fermi level are averaged over about 0.1 eV.", "Our list of phases has no other structure of this formula, so none was compared.", "Nearly all the compounds of Fr from which the hull is built are copies of like elements' compounds, so a missing competing phase is likelier than usual.", "r²SCAN puts grey tin, the reference for Sn, about 0.1 eV per atom too far below white tin, the metal (against the real difference in Mehl et al., arXiv:2010.07168). So a metal's formation energy can be about 0.1 eV too high for each Sn atom, as our fit to measured intermetallics also finds, with a wide scatter. That changes its energy above the hull only where elemental Sn is a competing phase.", "Francium has no stable isotope, so this crystal is radioactive."], "values": {"formation_energy_eV_per_atom": -0.308, "energy_above_hull_meV_per_atom": 0, "band_gap_eV": 0.0, "states_at_fermi_level_per_eV_per_atom": 0.19, "unenhanced_sommerfeld_coefficient_mJ_per_K2_per_mol_of_atoms": 0.44, "density_g_per_cm3": 7.97, "volume_Å3_per_atom": 34.25, "magnetic_order": "none", "formation_energy_with_spin_orbit_eV_per_atom": -0.315, "band_gap_with_spin_orbit_eV": 0.0, "states_at_fermi_level_with_spin_orbit_per_eV_per_atom": 0.2, "dimensions_of_bonding": 3, "is_polar": false, "nearest_neighbours_Å": {"Au–Sn": 2.84, "Fr–Sn": 3.95}, "neighbours": {"Fr": "8 Sn (4 at 3.95 and 4 at 4.25 Å), 3 Au (1 at 4.07 and 2 at 4.22 Å) and 4 Fr (2 at 4.17 and 2 at 4.46 Å) [2 more Sn at 4.66 Å]", "Au": "6 Sn at 2.84 Å and 3 Fr (1 at 4.07 and 2 at 4.22 Å)", "Sn": "3 Au at 2.84 Å, 3 Sn (1 at 3.13 and 2 at 3.28 Å) and 4 Fr (2 at 3.95 and 2 at 4.25 Å) [1 more Fr at 4.66 Å]"}, "lowest_mixture_of_other_formulas": [{"formula": "FrAu2Sn2", "space_group": "C2/m", "share_of_atoms": 0.522, "formation_energy_eV_per_atom": -0.293, "structure_is_by_analogy": true}, {"formula": "Fr3AuSn4", "space_group": "Pmmn", "share_of_atoms": 0.33, "formation_energy_eV_per_atom": -0.376, "structure_is_by_analogy": true}, {"formula": "Fr4Sn23", "space_group": "Pm-3n", "share_of_atoms": 0.148, "formation_energy_eV_per_atom": -0.175, "structure_is_by_analogy": true}], "energy_above_that_mixture_meV_per_atom": -5}, "structure": {"cell": {"a": 4.457, "b": 15.31, "c": 8.032}, "sites": [["Fr", "4c", 0, 0.0366, 0.25], ["Au", "4c", 0, 0.7705, 0.25], ["Sn", "8f", 0, 0.323, 0.0552]], "relaxed_in": "r²SCAN", "before_relaxation": {"source": "a guess, made by putting other elements into another crystal's structure, with its cell estimated from like compounds, by learned potentials and a fit to DFT's volumes", "space_group": "Cmcm", "cell": {"a": 4.459, "b": 14.973, "c": 8.202}, "sites": [["Fr", "4c", 0, 0.0367, 0.25], ["Au", "4c", 0, 0.7696, 0.25], ["Sn", "8f", 0, 0.3232, 0.0534]]}}, "notes_on_the_results": {"notes": ["The formation energy is relative to bcc Fr (a calculated form, as the solid has never been made), fcc Au and grey Sn.", "The relaxed crystal is itself among the listed phases, one built by analogy with a form of CsAuSn₂.", "No moments survive from a start with parallel spins.", "Its electrons could fill whole bands, but these overlap the next by at least 1.68 eV."]}, "run_times": {"relaxation_and_ground_state": ["The learned potential PET-MAD, first guess at the structure, which DFT may not use (8 atoms): 8 s on 4 vCPUs (AMD EPYC).", "r²SCAN single point, 4 runs (8 atoms): from 29 s (144 k-points, light settings) to 76 s (400 k-points) on 4 vCPUs (Intel Xeon), summing to 3.2 min.", "r²SCAN relaxation, 2 runs (8 atoms): 61 s (144 k-points, 6 steps) and 66 s (400 k-points, 5 steps) on 16 vCPUs (Intel Xeon).", "r²SCAN single point with band energies (8 atoms, 162 k-points, bands at 166 k-points): 10 s on 16 vCPUs (AMD EPYC).", "r²SCAN single point with density of states (8 atoms, 80 k-points, 640-point k-mesh for the density of states): 14 s on 16 vCPUs (Intel Xeon).", "r²SCAN+SOC single point with density of states (8 atoms, 80 k-points, 640-point k-mesh for the density of states): 78 s on 16 vCPUs (AMD EPYC).", "Together these used 74 vCPU-minutes."]}}